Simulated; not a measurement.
{"subject": "A step of wet etching: the Si–O bond of Si(OH)₃–OPO(OH)₂, attacked in water by F⁻ with NH₄⁺, with 3 further water molecules", "context": "The cluster is a free molecule that stands for one site of phosphosilicate glass, with no lattice to hold it. The etchant is met in ammonium fluoride. Clusters and etchants are crossed systematically, so this needn't be a workable etch, and one step's rate isn't a film's etch rate.", "cluster_smiles": "O=P(O)(O)[O:2][Si:1](O)(O)O", "etchant_smiles": "[F-:3].[NH4+]", "numbered_atoms": "1 is the centre, 2 leaves it, and 3 or an atom like it attacks. Protons on N, O, S and halogens are free to move, so the names are of the starting forms.", "total_charge": 0, "method": {"search": "A learned potential (OrbMol-v2), with a correction for the solvent that we fitted to DFT, searched at random for the complexes, intermediates and saddles, with protons passing directly or by way of the other molecules. It kept only paths on which the named etchant breaks the named bond, though a water may bind the centre too, and which leave the cluster's other bonds whole. So an attack by another of the molecules, on another bond or on a capping group may be faster. Most of that search ran on a quicker network that we taught to copy the potential, which then refined the lowest. All structures are closed shells, so no path by way of radicals, or of the solid's own electrons and holes, was searched.", "structures_and_vibrations": "B3LYP-D4 in PySCF, in a C-PCM continuum of water with SMD's radii (but at least 2 Å for metals), then converged the lowest candidates, followed each saddle downhill to both its ends by relaxations in short steps, and gave the vibrations, by differences of its forces. Its basis is def2-SVP on H to F, and def2-TZVP on heavier atoms without the main groups' f functions, with diffuse functions on N, chalcogens and halogens. Every structure, vibration and energy here is from DFT or beyond. ", "energies": "Final energies are single points by PySCF, in the def2-TZVPD basis with density fitting, in SMD's continuum of water at 25 °C, with SMD18's radii for Br and I and at least 2 Å for each metal. Elements past Kr have def2's scalar-relativistic core potentials, and there is no other relativity, no spin–orbit coupling and no counterpoise correction. The second continuum is C-PCM, with 1.2 times the van der Waals radii (1.32 Å for H, and at least 2.4 Å for metals) and no surface tensions. The values in a vacuum are on the same structures. There most ions with two or more negative charges don't bind their last electrons, which only the basis holds in. CCSD(T) is a composite estimate of its basis limit in a vacuum, with ωB97M-V's solvation energy added: Hartree–Fock in quadruple zeta, MP2's correlation extrapolated from triple and quadruple zeta (both by PySCF), and Psi4's DLPNO-CCSD(T) less its local MP2 in triple zeta, with its normal cut-offs, but for a tight one on pairs and looser ones on triples. The bases are jun-cc-pV(n+d)Z for H, B to F and Al to Cl, cc-pwCVnZ for the d block, and aug-cc-pwCVnZ less its highest diffuse shell for the heavier p block, with core potentials from Cu on. The d block's outer cores and the heavier p block's d shells are correlated, and other cores are frozen. On 14 small reactions of ours, the local approximation was 0.014 eV (0.6% of their mean size) from canonical CCSD(T) on average, and at most 0.04 eV (3%), and bound every complex a little too weakly.", "charges_and_bond_orders": "Charges, Wiberg's bond orders (both in intrinsic atomic orbitals) and frontier levels are ωB97M-V's in SMD. Atoms are numbered by their lines in that point's own structure, and angles are in degrees.", "free_energies": "A free energy adds to each method's energy the zero-point and thermal terms of a rigid rotor and harmonic oscillator, with Grimme's free-rotor entropy for soft modes, at 1 mol/L. Each state is the lowest arrangement that was found for it, with no symmetry number or entropy of conformers, so values are for one bond. Changes of conformer and of hydrogen bonds, the moves of protons away from an intermediate's centre or within the reactants' and products' complexes, and a metal's uptake of water are all taken to be fast.", "barriers_and_rates": "The barrier is the largest rise in free energy along the path, from the separate reactants, their complex, or any intermediate that is reached before that rise's top. B3LYP-D4, with estimated thermal terms, judges which minima off the path are so reached. But where such a minimum seemed deep enough to raise the barrier, and its way in lay within about 30 kJ/mol of that top, ωB97M-V at 25 °C settles it for all methods. Every method's barrier is along the path that is lowest by ωB97M-V, which needn't be its own lowest. Rates are Eyring's, with no tunnelling or recrossing. The continuum is that of pure water at 25 °C at every temperature, which is a rough stand-in for a hot or concentrated bath, and its own entropy is counted in the energy. Bringing molecules together costs a gas's entropy here, so a barrier from the separate reactants probably grows too fast with temperature, by roughly 15 kJ/mol in 100 K, and these rates give no reliable activation energy."}, "known_errors": "These calculations missed their check against measurements, in every method. On 31 measured rates of molecules in water, ωB97M-V's barriers are 13 kJ/mol (17%) off on average, which is over a hundredfold in rate. It orders 49 of 53 clearly different pairs of molecules' rates rightly, but its differences are about as far off as the measured ones are large. Against 19 etch rates of Si, Ge and their compounds, each taken as one site's barrier, it's 27 kJ/mol (30%) off, and orders only 16 of 21 clear pairs rightly, so it doesn't predict selectivities. Its 22 activation energies are 30 kJ/mol (51%) too low on average. No molecule tested an oxidation, fluoride's attack on Si, or any bond of Si or Ge but Si–O, and nothing tested HfO₂, ZrO₂, a low-k film or any III–V compound but AlN. For Si–O bonds, ωB97M-V's barriers are 13 kJ/mol (19%) too high on average for four methylsiloxanes with H₃O⁺ and OH⁻, but 30 (30%) too low against six etch rates of silica. In our own tests, three new searches in place of the one, with an earlier and less thorough way of following them up, moved 102 barriers by 4 kJ/mol (6%) on average, 13 of them by over 10, and by at most 26. Converging and vibrating the structures again in a triple-zeta basis on every atom moved 21 smaller cases' barriers by 1.2 kJ/mol (1.4%) on average, and by at most 4. The forces leave out the grid's response. Adding it, on a finer grid, moved 34 structures' free energies by 0.3 kJ/mol on average (0.4% of a typical barrier), and by at most 3.", "separate_reactants": {"about": "The zero of every level is the cluster alone at 1 mol/L, and the etchant together with its waters at 1 mol/L, each in the continuum. That leaves out the coming together of F⁻ and NH₄⁺ from a dilute bath, whose free energy is −6 kJ/mol by ωB97M-V at 1 mol/L, from three waters round each. The etchant's waters are arranged as in a further search, for forms with fewer hydrogen bonds, whose softer vibrations lower the free energy. ", "cluster": {"centre": "Si6", "centre's_charge": 1.98, "centre's_neighbours": [{"atoms": "Si6–O5", "group": "O(P), which leaves", "length_ang": 1.662, "bond_order": 0.63, "charge": -0.98, "hydrogen_bonds_accepted": 0}, {"atoms": "Si6–O7", "group": "OH", "length_ang": 1.619, "bond_order": 0.78, "charge": -0.9, "hydrogen_bonds_accepted": 0, "angle_from_the_leaving_atom": 111}, {"atoms": "Si6–O8", "group": "OH", "length_ang": 1.632, "bond_order": 0.75, "charge": -0.9, "hydrogen_bonds_accepted": 1, "angle_from_the_leaving_atom": 101}, {"atoms": "Si6–O9", "group": "OH", "length_ang": 1.617, "bond_order": 0.79, "charge": -0.9, "hydrogen_bonds_accepted": 0, "angle_from_the_leaving_atom": 110}], "highest_filled_eV": -11.441, "lowest_empty_eV": 0.511}, "etchant_with_its_waters": {"molecules": "F⁻ + NH₄⁺ + 3 H₂O", "highest_filled_eV": -11.274, "imaginary_modes_counted_as_real_per_cm": ["50i", "33i", "23i", "15i"]}}, "mechanism": "associative: the centre takes a new group, and the bond breaks afterwards", "lowest_path_found": [{"point": "the reactants' complex", "molecules": "SiH₄PO₇⁻ + HF + NH₄⁺ + 3 H₂O", "free_energy_at_25_C_kJ_per_mol": {"ωB97M-V": -16.1, "PBE0-D3(BJ)": -29.7, "r²SCAN-D4": -28.1, "LC-ωPBE-D3(BJ)": -16.1, "ωB97M-V in C-PCM": -21.8}, "energy_without_thermal_terms_by_ωB97M-V_kJ_per_mol": -98.1, "centre": "Si6", "centre's_charge": 1.95, "centre's_neighbours": [{"atoms": "Si6–O5", "group": "O(P), which leaves", "length_ang": 1.649, "bond_order": 0.66, "charge": -0.99, "hydrogen_bonds_accepted": 0}, {"atoms": "Si6–O7", "group": "OH", "length_ang": 1.623, "bond_order": 0.78, "charge": -0.94, "hydrogen_bonds_accepted": 0, "angle_from_the_leaving_atom": 108}, {"atoms": "Si6–O8", "group": "OH", "length_ang": 1.635, "bond_order": 0.75, "charge": -0.92, "hydrogen_bonds_accepted": 0, "angle_from_the_leaving_atom": 109}, {"atoms": "Si6–O9", "group": "OH", "length_ang": 1.619, "bond_order": 0.78, "charge": -0.94, "hydrogen_bonds_accepted": 0, "angle_from_the_leaving_atom": 112}]}, {"point": "saddle 1", "what": "Between the two ends of its descents, Si6–F10 forms.", "unstable_mode_per_cm": "178i", "that_mode_mostly_changes": ["Si6–F10"], "free_energy_at_25_C_kJ_per_mol": {"ωB97M-V": 15.9, "PBE0-D3(BJ)": 11.7, "r²SCAN-D4": 5.9, "LC-ωPBE-D3(BJ)": 19.8, "ωB97M-V in C-PCM": 11.0}, "energy_without_thermal_terms_by_ωB97M-V_kJ_per_mol": -75.1, "centre": "Si6", "centre's_charge": 1.93, "centre's_neighbours": [{"atoms": "Si6–O5", "group": "O(P), which leaves", "length_ang": 1.653, "bond_order": 0.64, "charge": -0.97, "hydrogen_bonds_accepted": 0}, {"atoms": "Si6–O7", "group": "OH", "length_ang": 1.648, "bond_order": 0.73, "charge": -0.89, "hydrogen_bonds_accepted": 1, "angle_from_the_leaving_atom": 119}, {"atoms": "Si6–O8", "group": "OH", "length_ang": 1.638, "bond_order": 0.76, "charge": -0.91, "hydrogen_bonds_accepted": 0, "angle_from_the_leaving_atom": 114}, {"atoms": "Si6–O9", "group": "OH", "length_ang": 1.674, "bond_order": 0.66, "charge": -0.89, "hydrogen_bonds_accepted": 1, "angle_from_the_leaving_atom": 96}, {"atoms": "Si6–F10", "group": "F", "length_ang": 2.238, "bond_order": 0.21, "charge": -0.67, "hydrogen_bonds_accepted": 2, "angle_from_the_leaving_atom": 82}]}, {"point": "intermediate 1", "what": "an adduct", "molecules": "SiH₅PO₇F⁻ + NH₄⁺ + 3 H₂O", "free_energy_at_25_C_kJ_per_mol": {"ωB97M-V": -24.5, "PBE0-D3(BJ)": -28.0, "r²SCAN-D4": -29.1, "LC-ωPBE-D3(BJ)": -19.4, "ωB97M-V in C-PCM": -39.1}, "energy_without_thermal_terms_by_ωB97M-V_kJ_per_mol": -119.7, "centre": "Si6", "centre's_charge": 1.92, "centre's_neighbours": [{"atoms": "Si6–O5", "group": "O(P), which leaves", "length_ang": 1.787, "bond_order": 0.48, "charge": -0.99, "hydrogen_bonds_accepted": 0}, {"atoms": "Si6–O7", "group": "OH", "length_ang": 1.679, "bond_order": 0.67, "charge": -0.87, "hydrogen_bonds_accepted": 1, "angle_from_the_leaving_atom": 89}, {"atoms": "Si6–O8", "group": "OH", "length_ang": 1.683, "bond_order": 0.67, "charge": -0.88, "hydrogen_bonds_accepted": 1, "angle_from_the_leaving_atom": 89}, {"atoms": "Si6–O9", "group": "OH", "length_ang": 1.674, "bond_order": 0.69, "charge": -0.89, "hydrogen_bonds_accepted": 1, "angle_from_the_leaving_atom": 87}, {"atoms": "Si6–F10", "group": "F", "length_ang": 1.72, "bond_order": 0.5, "charge": -0.65, "hydrogen_bonds_accepted": 0, "angle_from_the_leaving_atom": 179}]}, {"point": "saddle 2", "what": "Between the two ends of its descents, Si6–O5 breaks.", "unstable_mode_per_cm": "149i", "that_mode_mostly_changes": ["O5–Si6"], "free_energy_at_25_C_kJ_per_mol": {"ωB97M-V": -14.2, "PBE0-D3(BJ)": -16.7, "r²SCAN-D4": -21.3, "LC-ωPBE-D3(BJ)": -6.6, "ωB97M-V in C-PCM": -21.2}, "energy_without_thermal_terms_by_ωB97M-V_kJ_per_mol": -105.1, "centre": "Si6", "centre's_charge": 1.95, "centre's_neighbours": [{"atoms": "Si6–O5", "group": "O(P), which leaves", "length_ang": 2.255, "bond_order": 0.23, "charge": -1.02, "hydrogen_bonds_accepted": 1}, {"atoms": "Si6–O7", "group": "OH", "length_ang": 1.644, "bond_order": 0.74, "charge": -0.92, "hydrogen_bonds_accepted": 0, "angle_from_the_leaving_atom": 81}, {"atoms": "Si6–O8", "group": "OH", "length_ang": 1.664, "bond_order": 0.68, "charge": -0.88, "hydrogen_bonds_accepted": 1, "angle_from_the_leaving_atom": 82}, {"atoms": "Si6–O9", "group": "OH", "length_ang": 1.626, "bond_order": 0.79, "charge": -0.93, "hydrogen_bonds_accepted": 0, "angle_from_the_leaving_atom": 86}, {"atoms": "Si6–F10", "group": "F", "length_ang": 1.649, "bond_order": 0.56, "charge": -0.62, "hydrogen_bonds_accepted": 0, "angle_from_the_leaving_atom": 176}]}, {"point": "the products' complex", "molecules": "H₂PO₄⁻ + SiH₃O₃F + NH₄⁺ + 3 H₂O", "free_energy_at_25_C_kJ_per_mol": {"ωB97M-V": -32.3, "PBE0-D3(BJ)": -44.3, "r²SCAN-D4": -46.4, "LC-ωPBE-D3(BJ)": -28.0, "ωB97M-V in C-PCM": -42.2}, "energy_without_thermal_terms_by_ωB97M-V_kJ_per_mol": -119.8, "centre": "Si6", "centre's_charge": 1.99, "centre's_neighbours": [{"atoms": "Si6–O5", "group": "O(P), which leaves", "length_ang": 3.564, "bond_order": 0, "charge": -1.04, "hydrogen_bonds_accepted": 2}, {"atoms": "Si6–O7", "group": "OH", "length_ang": 1.621, "bond_order": 0.78, "charge": -0.94, "hydrogen_bonds_accepted": 0}, {"atoms": "Si6–O8", "group": "OH", "length_ang": 1.62, "bond_order": 0.79, "charge": -0.94, "hydrogen_bonds_accepted": 0}, {"atoms": "Si6–O9", "group": "OH", "length_ang": 1.63, "bond_order": 0.75, "charge": -0.91, "hydrogen_bonds_accepted": 1}, {"atoms": "Si6–F10", "group": "F", "length_ang": 1.608, "bond_order": 0.62, "charge": -0.59, "hydrogen_bonds_accepted": 0}]}], "barrier": {"at_25_C_kJ_per_mol": {"ωB97M-V": 32.1, "PBE0-D3(BJ)": 41.3, "r²SCAN-D4": 34.0, "LC-ωPBE-D3(BJ)": 35.9, "ωB97M-V in C-PCM": 32.8}, "range_over_the_methods_kJ_per_mol": 9.2, "that_range_as_percent_of_ωB97M-V's_barrier": 29, "by_ωB97M-V_it_runs": "from the reactants' complex to saddle 1", "its_parts_by_ωB97M-V_kJ_per_mol": {"energy_in_a_vacuum": -16.6, "the_continuum": 39.6, "zero_point_energy": 5.6, "thermal_enthalpy": -2.5, "minus_T_times_entropy": 5.9}, "the_same_rise_by_the_structures'_B3LYP-D4_kJ_per_mol": 48.5}, "rates": [{"celsius": 25, "barrier_by_ωB97M-V_kJ_per_mol": 32.1, "log10_of_the_rate_per_second_with_1_mol_per_L_of_etchant_with_its_parts_together": {"ωB97M-V": 7.2, "PBE0-D3(BJ)": 5.5, "r²SCAN-D4": 6.8, "LC-ωPBE-D3(BJ)": 6.5, "ωB97M-V in C-PCM": 7.0}}, {"celsius": 80, "barrier_by_ωB97M-V_kJ_per_mol": 32.9, "log10_of_the_rate_per_second_with_1_mol_per_L_of_etchant_with_its_parts_together": {"ωB97M-V": 8.0, "PBE0-D3(BJ)": 6.6, "r²SCAN-D4": 7.7, "LC-ωPBE-D3(BJ)": 7.4, "ωB97M-V in C-PCM": 7.9}}], "net_reaction": {"about": "That bond's reaction with the neutral reagent, between separate molecules in the continuum with no explicit water, each at 1 mol/L but for water, which is pure. Against eight measured equilibria, ωB97M-V's net reactions are 28 kJ/mol (109%) too favourable for the four in which HF replaces a borate's OH, and 6 (47%) off on average for the rest. Against the NBS tables (Wagman et al., J. Phys. Chem. Ref. Data 11, Suppl. 2, 1982), ωB97M-V in SMD hydrates a lone HF 14 kJ/mol (43%) too weakly, and a water 4 kJ/mol (16%) too strongly, which by itself makes the side with HF too high.", "smiles": "F + O=P(O)(O)O[Si](O)(O)O >> O=P(O)(O)O + O[Si](O)(O)F", "free_energy_at_25_C_kJ_per_mol": {"ωB97M-V": -41.6, "PBE0-D3(BJ)": -39.8, "r²SCAN-D4": -44.6, "LC-ωPBE-D3(BJ)": -38.6, "CCSD(T)": -40.9, "ωB97M-V in C-PCM": -37.4}, "energy_without_thermal_terms_by_ωB97M-V_kJ_per_mol": -28.7}, "starts_in_the_search": 10137, "series": ["Si(OH)₃ bound to a glass's dopant through O, in which what changes is the group that leaves", "Si(OH)₃–OPO(OH)₂ with each etchant"], "structures_ang": {"the separate cluster": ["O -0.582 2.115 -0.240", "P 0.172 1.199 -1.285", "O 1.062 1.993 -2.139", "O -0.923 0.339 -2.044", "O 0.894 0.078 -0.455", "Si 0.481 -0.945 0.788", "O 0.092 -2.417 0.239", "O -0.746 -0.121 1.479", "O 1.769 -1.212 1.728", "H -0.997 1.615 0.496", "H -1.496 0.835 -2.657", "H -0.673 -2.530 -0.346", "H -1.244 -0.471 2.234", "H 2.190 -0.479 2.203"], "the reactants' complex": ["O -1.775 0.387 1.979", "P -0.730 1.011 1.112", "O 0.692 0.497 1.604", "O -0.747 2.526 1.049", "O -0.856 0.494 -0.384", "Si -0.500 -0.616 -1.551", "O -0.080 0.193 -2.894", "O -1.827 -1.523 -1.849", "O 0.692 -1.609 -1.087", "F -0.210 3.831 -0.851", "N -2.039 -2.345 1.874", "O 1.503 2.252 -2.167", "O 2.679 1.164 0.072", "O 0.788 -2.297 1.519", "H -1.042 -2.623 1.792", "H -0.450 3.234 -0.008", "H 0.528 0.966 -2.757", "H -2.638 -1.084 -2.147", "H 0.742 -1.949 -0.157", "H -2.054 -1.292 1.938", "H -2.556 -2.655 1.044", "H 0.899 2.922 -1.765", "H -2.457 -2.765 2.710", "H 2.060 2.734 -2.798", "H 2.318 1.550 -0.764", "H 3.137 0.353 -0.201", "H 1.478 0.780 1.019", "H 0.894 -1.360 1.791", "H 1.551 -2.776 1.876"], "saddle 1": ["O 1.410 1.268 0.639", "P 1.290 0.856 -0.790", "O 2.621 0.321 -1.407", "O 0.875 2.015 -1.750", "O 0.221 -0.266 -0.994", "Si -0.779 -1.432 -0.385", "O -0.985 -1.526 1.247", "O -2.003 -1.853 -1.389", "O 0.278 -2.712 -0.604", "F -2.136 0.320 -0.072", "N -1.069 2.025 1.725", "O 2.948 -2.153 -0.813", "O 1.427 -0.735 2.605", "O -1.670 2.277 -1.736", "H 2.829 -0.656 -1.156", "H -0.145 2.179 -1.783", "H -1.667 -0.933 1.596", "H -2.736 -1.216 -1.377", "H 0.011 -3.575 -0.258", "H -1.333 3.005 1.584", "H -0.070 1.879 1.460", "H -1.634 1.401 1.097", "H 1.545 0.002 1.969", "H 2.009 -2.445 -0.696", "H 3.367 -2.276 0.053", "H 0.601 -1.150 2.292", "H -1.214 1.772 2.707", "H -2.058 2.097 -2.607", "H -1.933 1.509 -1.157"], "intermediate 1": ["O 0.889 1.679 -2.264", "P 0.667 0.257 -1.879", "O 2.037 -0.386 -1.449", "O 0.150 -0.619 -3.103", "O -0.341 0.047 -0.735", "Si -1.888 -0.786 -0.409", "O -1.033 -2.112 0.165", "O -2.253 -0.711 -2.050", "O -2.255 0.476 0.628", "F -3.388 -1.557 -0.076", "N 0.013 1.735 1.795", "O 0.979 3.482 -0.231", "O 1.619 -2.209 0.360", "O 2.005 -0.247 2.280", "H 1.950 -1.164 -0.808", "H -0.832 -0.765 -3.008", "H -1.586 -2.842 0.480", "H -3.078 -1.149 -2.309", "H -3.092 0.370 1.105", "H -0.854 1.301 1.417", "H -0.201 2.235 2.663", "H 0.395 2.407 1.091", "H 1.904 3.744 -0.108", "H 0.988 2.856 -0.999", "H 0.720 0.992 1.987", "H 1.980 -3.107 0.309", "H 0.627 -2.288 0.310", "H 1.912 -1.013 1.668", "H 1.967 -0.628 3.170"], "saddle 2": ["O 0.188 1.200 -1.564", "P -0.496 -0.137 -1.440", "O 0.282 -1.240 -2.269", "O -1.914 -0.113 -2.150", "O -0.699 -0.605 -0.003", "Si -2.486 -0.796 1.358", "O -1.620 -2.093 1.878", "O -3.292 -0.947 -0.090", "O -2.111 0.702 1.870", "F -3.774 -1.037 2.359", "N 1.557 -0.072 1.572", "O 2.755 1.168 -0.684", "O 2.857 -1.334 -1.765", "O -0.313 2.442 0.826", "H 1.278 -1.285 -2.095", "H -2.612 -0.433 -1.510", "H -0.800 -2.237 1.383", "H -4.258 -1.012 -0.031", "H -1.419 1.257 1.429", "H 0.684 -0.328 1.052", "H 2.038 -0.918 1.893", "H 1.322 0.512 2.380", "H 2.167 0.457 0.916", "H 3.282 1.963 -0.854", "H 1.858 1.327 -1.076", "H 3.017 -0.422 -1.420", "H 3.391 -1.404 -2.571", "H -0.770 3.285 0.689", "H -0.113 2.104 -0.081"], "the products' complex": ["O 0.685 -1.449 0.873", "P 0.154 -1.995 -0.430", "O 0.448 -3.566 -0.540", "O 1.041 -1.534 -1.664", "O -1.306 -1.701 -0.691", "Si -0.814 1.692 -1.663", "O -1.900 0.542 -2.014", "O -0.958 2.388 -0.208", "O 0.684 1.100 -1.915", "F -1.118 2.876 -2.708", "N -2.822 -0.545 1.314", "O 3.082 -0.206 1.078", "O -0.387 0.811 1.868", "O 2.728 1.930 -0.541", "H 0.105 -4.085 0.207", "H 0.960 -0.555 -1.845", "H -1.748 -0.345 -1.584", "H -0.717 1.851 0.598", "H 1.464 1.481 -1.391", "H -3.228 -1.190 1.999", "H -2.320 -1.076 0.558", "H -2.118 0.066 1.771", "H -3.567 0.029 0.905", "H 3.788 -0.791 0.766", "H 2.246 -0.730 0.981", "H 0.082 -0.004 1.545", "H 0.122 1.145 2.621", "H 2.895 1.172 0.082", "H 2.520 2.688 0.027"]}, "run_times": ["search by a learned potential (OrbMol-v2) plus a model of solvation (29 atoms): 917 s on 32 vCPUs (AMD EPYC).", "convergence of saddles, with the descents to their ends, by B3LYP-D4 in C-PCM water, in PySCF, 2 runs (29 atoms): 1,004 to 1,086 s each on 16 vCPUs (AMD EPYC).", "relaxation of the lowest candidates by B3LYP-D4 in C-PCM water, in PySCF, 3 runs (29 atoms): 493 to 838 s each on 16 vCPUs (AMD EPYC, Intel Xeon).", "vibrations by B3LYP-D4 in C-PCM water, in PySCF, 5 runs (29 atoms): 659 to 1,896 s each on 32 vCPUs (AMD EPYC, Intel Xeon).", "search by a learned potential (OrbMol-v2) plus a model of solvation, 2 runs (14 to 15 atoms): 189 to 397 s each on 16 vCPUs (AMD EPYC).", "relaxation of the lowest candidates by B3LYP-D4 in C-PCM water, in PySCF (14 atoms): 173 s on 8 vCPUs (Intel Xeon).", "vibrations by B3LYP-D4 in C-PCM water, in PySCF (14 atoms): 196 s on 16 vCPUs (AMD EPYC).", "relaxation of the lowest candidates by B3LYP-D4 in C-PCM water, in PySCF, 4 runs (2 to 15 atoms): 12 to 152 s each on 4 vCPUs (AMD EPYC).", "vibrations by B3LYP-D4 in C-PCM water, in PySCF, 4 runs (2 to 15 atoms): 7 to 250 s each on 4 vCPUs (AMD EPYC).", "search by a learned potential (OrbMol-v2) plus a model of solvation, 3 runs (2 to 8 atoms): 11 to 161 s each on 4 vCPUs (AMD EPYC).", "def2-TZVPD single points in PySCF, in four functionals in SMD water, and in ωB97M-V also in C-PCM and a vacuum, 5 runs (29 atoms): 687 to 886 s each on 8 vCPUs (AMD EPYC, Intel Xeon).", "def2-TZVPD single points in PySCF, in four functionals in SMD water, and in ωB97M-V also in C-PCM and a vacuum, 5 runs (2 to 15 atoms): 11 to 249 s each on 4 vCPUs (AMD EPYC)."]}